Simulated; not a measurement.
{"formula": "CeMn(AsO4)2", "space_group": "I-4m2", "property": "lattice thermal conductivity", "of": {"temperature_K": 300}, "method": {"name": "the phonons' Boltzmann equation with three-phonon, four-phonon and isotope scattering but none by spins, and wave-like tunnelling between branches, on forces from r²SCAN+U", "program": "The DFT code, phono3py 4.13 and FourPhonon 1.3, with our own scripts for the force constants", "known_error": "In our test of r²SCAN near 300 K on 44 crystals that are bonded in three dimensions, it lay typically 13% above single crystals' measured values and 50% above polycrystals', and one in ten was off by a factor of 2. None of those was a metal or a magnet, or held hydrogen."}, "notes": ["The crystal is taken as perfectly ordered, and any mixing of its elements on one kind of site, as in a solid solution, would usually lower the conductivity, and greatly if their masses differ widely.", "The conductivity is a mean over directions, for the perfect lattice as it is at 0 K, whether or not that survives to this temperature.", "The force constants were fitted to the forces in 58 randomly displaced supercells, with Born charges found by perturbation theory with PBEsol+U, on the crystal as relaxed in that, with a U of 3.9 eV on Mn.", "The strongest bonds set the cubic forces' share, which says little of a loosely held atom.", "The carriers' medians are weighted by the heat that each mode carries, and that of the free path needn't be the product of the other two. These medians follow whichever modes still carry the heat, so more scattering can raise them.", "Branches are counted from the lowest at each wavevector.", "The phonons' mesh has 686 wavevectors, and a listed mode's share of the heat is that of all its equivalent wavevectors together. The modes nearest Γ also stand for the longer waves that the mesh misses, so their shares, and those of the lowest frequencies, depend on the mesh. The four-phonon rates are sampled at random, so the lifetime and share of a mode that is scattered mostly that way can be far off.", "Tunnelling between branches is in the conductivity, and is left out of the shares of the heat and of the medians.", "An element's sites are numbered in the order in which the structure lists them.", "The heat capacity and the diffusivity too are the vibrations' alone.", "Wavevectors q are in the reciprocal axes of the conventional cell.", "The remaining notes are on the crystal's structure and ground state.", "In our tests on oxides of divalent Mn or Ni, the gap in r²SCAN with a U was mostly too narrow, by up to 1.8 eV.", "r²SCAN+U can choose the wrong magnetic order, or give one to a crystal that really has none."], "structure": {"cell": {"a": 7.011, "c": 6.321}, "sites": [["Ce", "2a", 0, 0, 0], ["Mn", "2c", 0, 0.5, 0.25], ["As", "2b", 0, 0, 0.5], ["As", "2d", 0, 0.5, 0.75], ["O", "8i", 0.1842, 0, 0.6742], ["O", "8i", 0.3168, 0, 0.0781]], "relaxed_in": "r²SCAN+U (U = 1 eV on Ce and 1.7 eV on Mn)", "starting_structure": "a calculated one from the Alexandria database"}, "values": {"conductivity_W_per_m_K": 2.5, "conductivity_by_axis_W_per_m_K": {"a": 2.5, "b": 2.5, "c": 2.6}, "isotopically_pure_conductivity_W_per_m_K": 2.5, "conductivity_in_100_nm_grains_W_per_m_K": 2.2, "conductivity_by_axis_within_one_100_nm_grain_W_per_m_K": {"a": 2.1, "b": 2.1, "c": 2.3}, "frequency_below_which_heat_is_carried_in_100_nm_grains_cm-1": {"50%": 74, "90%": 286}, "percent_of_heat_by_the_lowest_three_branches_in_100_nm_grains": 63, "lattice_thermal_diffusivity_mm2_per_s": 1.1, "isochoric_heat_capacity_MJ_per_m3_K": 2.42, "heat_carriers": {"median_free_path_nm": 10, "median_speed_km_per_s": 2.6, "median_lifetime_ps": 2.8, "percent_of_heat_capacity_that_carries_half_the_heat": 1.4}, "frequency_below_which_heat_is_carried_cm-1": {"50%": 69, "90%": 261}, "percent_of_heat_by_frequency_cm-1": {"0 to 50": 29, "50 to 100": 39, "100 to 150": 14, "150 to 200": 4, "200 to 250": 3, "250 to 300": 4, "300 to 350": 2, "350 to 400": 2, "over 400": 4}, "percent_of_heat_by_branch": {"1": 30, "2": 20, "3": 18, "4": 2, "5": 2, "6": 5, "7 to 36": 23}, "modes_that_carry_the_most_heat": [{"branch": 1, "at": "q = (1/7, 0, 0)", "equivalent_wavevectors": 4, "frequency_cm-1": 13, "speed_km_per_s": 1.9, "lifetime_ps": 120, "percent_of_heat": 5.6}, {"branch": 3, "at": "q = (1/7, 0, 1/7)", "equivalent_wavevectors": 8, "frequency_cm-1": 66, "speed_km_per_s": 6.3, "lifetime_ps": 3.8, "percent_of_heat": 3.6}, {"branch": 2, "at": "q = (1/7, 0, 0)", "equivalent_wavevectors": 4, "frequency_cm-1": 21, "speed_km_per_s": 3.0, "lifetime_ps": 24, "percent_of_heat": 2.9}, {"branch": 3, "at": "q = (0, 0, 1/7)", "equivalent_wavevectors": 2, "frequency_cm-1": 56, "speed_km_per_s": 7.2, "lifetime_ps": 6.7, "percent_of_heat": 2.5}, {"branch": 3, "at": "q = (1/7, 0, 0)", "equivalent_wavevectors": 4, "frequency_cm-1": 42, "speed_km_per_s": 5.9, "lifetime_ps": 5.5, "percent_of_heat": 2.5}, {"branch": 1, "at": "q = (1/7, 0, 1/7)", "equivalent_wavevectors": 8, "frequency_cm-1": 26, "speed_km_per_s": 2.6, "lifetime_ps": 13, "percent_of_heat": 2.2}, {"branch": 3, "at": "q = (1/7, 1/7, 1/7)", "equivalent_wavevectors": 8, "frequency_cm-1": 73, "speed_km_per_s": 5.8, "lifetime_ps": 2.8, "percent_of_heat": 2.0}, {"branch": 2, "at": "q = (1/7, 0, 1/7)", "equivalent_wavevectors": 8, "frequency_cm-1": 37, "speed_km_per_s": 3.5, "lifetime_ps": 6.5, "percent_of_heat": 1.9}], "heat_capacity_weighted_anharmonic_linewidth_percent_of_frequency": 3.5, "cubic_forces_at_classical_thermal_displacements_percent_of_harmonic": 16, "four_phonon_percent_of_heat_carrying_phonons_scattering": 16, "tunnelling_percent_of_conductivity": 17}, "ground_state": {"method": "r²SCAN+U", "program": "dft", "energy_above_hull_meV_per_atom": 22, "magnetic_order": "antiferromagnetic"}, "notes_on_the_results": {"notes": ["The forces are those of the antiferromagnetic state that was calculated, at 0 K. Its spins then have less symmetry than the crystal, so the fit averages the force constants over their domains, and misses the harmonic forces by 0.8%. Heat that the spins carry is left out, and so is their scattering of phonons. That scattering would lower the lattice's part, above all where the spins are disordered. In our test at 300 K, MnF₂, MnO and MnTe, and NiO and Fe₂O₃ with a U, came out at 0.7 to 1.4 times their measured conductivities, but Cr₂O₃ at 3.4 times.", "The conductivity would be 19% higher without four-phonon scattering, and unchanged in the relaxation-time approximation.", "Our own correction for the longest sound waves, which phono3py's mesh samples poorly, gives 10% of the conductivity.", "The grains' walls are taken to scatter every phonon. The conductivity in grains includes 0.42 W/(m K) of tunnelling, which was calculated again with the walls' scattering added to the modes' widths. The values by axis within one grain include tunnelling.", "Tunnelling isn't calculated again for the mean values without four-phonon scattering and with one isotope of each element, but is held at 0.42 W/(m K).", "By the fitted force constants, the lowest optical mode at Γ is 76 cm⁻¹, moving the atoms mostly perpendicular to c, with 100% of its kinetic energy on O (61% on O2 and 39% on O1); and the lowest mode of the waves that double the cell, at the zone-boundary point q = (0, 0, 1), is 60 cm⁻¹, moving the atoms mostly perpendicular to c, with 39% of its kinetic energy on Ce, 27% on As (18% on As2), 18% on O (11% on O2) and 16% on Mn. A mode can be low because its atoms are heavy, so these shares needn't show which atom is held most loosely.", "A separate calculation of its harmonic spectrum, by frozen waves, found no imaginary mode at its own wavevectors."]}, "run_times": {"this_property": ["Drawing of randomly displaced supercells: 3 s on 4 vCPUs (AMD EPYC).", "r²SCAN+U single point, 62 runs (spin-polarised): from 2.0 min (72 atoms, 2×2×2 k-mesh) to 25 min (120 atoms, 2×2×2 k-mesh) on 16 vCPUs (Intel Xeon), summing to 7.1 h.", "PBEsol+U single point (24 atoms, 32 k-points, spin-polarised): 1.7 min on 4 vCPUs (Intel Xeon).", "PBEsol+U single point (24 atoms, 144 k-points, spin-polarised): 69 s on 16 vCPUs (Intel Xeon).", "PBEsol+U relaxation (24 atoms, 32 k-points, spin-polarised, 6 steps): 96 s on 16 vCPUs (Intel Xeon).", "PBEsol+U single point with band energies, 3 runs (24 atoms, 144 k-points, spin-polarised): from 62 s (bands at 10 k-points) to 1.8 min (bands at 28 k-points) on 16 vCPUs (Intel Xeon), summing to 4.5 min.", "PBEsol+U DFPT permittivity and Born charges with their ground state (24 atoms, 48 k-points, 192-point k-mesh for the field's response in a reduced basis, spin-polarised): 4.8 min on 16 vCPUs (Intel Xeon).", "phono3py and FourPhonon, phonon Boltzmann transport with three-phonon scattering and randomly sampled four-phonon processes, after a fit of force constants to given forces (12 atoms, 686 three-phonon q-points): 2.9 min on 16 vCPUs (AMD EPYC).", "Together these used 117 vCPU-hours."]}}